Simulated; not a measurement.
{"formula": "RbLiS", "space_group": "P4/nmm", "property": "band gap", "method": {"name": "HSE06, without phonons or spin–orbit coupling, but for the values that name the coupling", "program": "dft", "known_error": "In our tests on 150 semiconductors to which it gave 1 to 4 eV, HSE06 missed the measured gap by 0.3 eV on average, and was up to about 1 eV too narrow in ionic ones."}, "caution": "The crystal's structure or ground state is in some doubt; see the notes after the results.", "values": {"band_gap_eV": 3.84, "gap_type": "indirect", "valence_top_at": "Z", "conduction_bottom_at": "Γ", "least_direct_gap_eV": 3.9, "least_direct_gap_at": "Γ", "band_gap_with_spin_orbit_eV": 3.81}, "structure": {"origin_choice": 2, "cell": {"a": 4.41, "c": 7.266}, "sites": [["Rb", "2c", 0.25, 0.25, 0.3407], ["Li", "2a", 0.75, 0.25, 0], ["S", "2c", 0.25, 0.25, 0.8247]], "relaxed_in": "r²SCAN", "starting_structure": "a measured one from the Crystallography Open Database"}, "ground_state": {"method": "r²SCAN", "program": "dft", "energy_above_hull_meV_per_atom": 0, "band_gap_eV": 3.42, "magnetic_order": "none"}, "notes_on_the_results": {"notes": ["The gap with spin–orbit coupling is HSE06's, less the 0.03 eV that the coupling takes from the gap in r²SCAN on this structure.", "The remaining notes are on the crystal's structure and ground state.", "Learned potentials relaxed some other structures of this formula and put them higher, and DFT didn't calculate them, so one may still be lower."]}, "run_times": {"this_property": ["HSE06 single point with band energies (6 atoms, 75 k-points, bands at 3 k-points): 7 s on 16 vCPUs (AMD EPYC).", "r²SCAN+SOC single point with band energies (6 atoms, 64 k-points, with a search for the band edges over many further k-points): 8 s on 16 vCPUs (AMD EPYC).", "Together these used 4.0 vCPU-minutes.", "Of these, the runs added for a study of the band edges with spin–orbit coupling (methods run: r²SCAN+SOC) used 2.1 vCPU-minutes.", "A calculation may also rest on runs that weren't added for it."]}}